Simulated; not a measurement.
{"formula": "C16H14N4NiO6S4", "space_group": "P-1", "property": "band gap", "method": {"name": "HSE06, without phonons or spin–orbit coupling, but for the values that name the coupling", "program": "dft", "known_error": ""}, "notes": ["If this gap lies between the filled and the empty d levels of Ni, HSE06 may overstate it, since in pyrite it sets such levels over 1 eV farther apart than GW does (Zhang and Jiang, 2021, Front. Chem. 9, 747972).", "Coordinates of k are in the reciprocal axes of the conventional cell."], "values": {"band_gap_eV": 2.63, "gap_type": "indirect", "valence_top_at": "zone-boundary point k = (0, 0.5, 0.5)", "conduction_bottom_at": "zone-boundary point k = (0.5, 0, 0.5)", "least_direct_gap_eV": 2.8, "least_direct_gap_at": "zone-boundary point k = (0.5, 0, 0)", "band_gap_with_spin_orbit_eV": 2.61}, "structure": {"cell": {"a": 7.019, "b": 8.587, "c": 9.444, "alpha": 64.18, "beta": 72.75, "gamma": 82.91}, "sites": [["Ni", "1a", 0, 0, 0], ["C", "2i", 0.0305, 0.5994, 0.1921], ["C", "2i", 0.1753, 0.6403, 0.023], ["C", "2i", 0.2369, 0.0533, 0.4357], ["C", "2i", 0.2748, 0.8814, 0.4696], ["C", "2i", 0.294, 0.1238, 0.1564], ["C", "2i", 0.3231, 0.8282, 0.3423], ["C", "2i", 0.3332, 0.954, 0.1839], ["C", "2i", 0.3625, 0.6479, 0.3739], ["O", "2i", 0.0178, 0.4496, 0.2969], ["O", "2i", 0.2709, 0.5197, -0.0017], ["O", "2i", 0.4827, 0.442, 0.2907], ["N", "2i", 0.2457, 0.1691, 0.2818], ["N", "2i", 0.4476, 0.6138, 0.2501], ["H", "2i", 0.197, 0.1039, 0.5275], ["H", "2i", 0.2009, 0.2949, 0.2612], ["H", "2i", 0.2651, 0.7889, 0.5939], ["H", "2i", 0.2989, 0.2267, 0.037], ["H", "2i", 0.3235, 0.5484, 0.4987], ["H", "2i", 0.3671, 0.9171, 0.0835], ["H", "2i", 0.4339, 0.5575, 0.8151], ["S", "2i", 0.1064, 0.2312, 0.7785], ["S", "2i", 0.1934, 0.8512, 0.8799]], "relaxed_in": "r²SCAN+rVV10", "starting_structure": "a measured one from the Crystallography Open Database"}, "ground_state": {"method": "r²SCAN+rVV10", "program": "dft", "energy_above_hull_meV_per_atom": 299, "band_gap_eV": 1.33, "magnetic_order": "none"}, "notes_on_the_results": {"notes": ["The gap with spin–orbit coupling is HSE06's, less the 0.02 eV that the coupling takes from the gap in r²SCAN on this structure."]}, "run_times": {"this_property": ["HSE06 single point with band energies (45 atoms, 36 k-points, bands at 6 k-points): 30 s on 32 vCPUs (AMD EPYC).", "r²SCAN single point, 2 runs (45 atoms): 8 s (36 k-points) and 16 s (96 k-points) on 16 vCPUs (AMD EPYC).", "r²SCAN single point with band energies, 3 runs (45 atoms, 36 k-points): from 8 s (bands at 15 k-points) to 21 s (bands at 89 k-points) on 16 vCPUs (AMD EPYC), summing to 43 s.", "r²SCAN+SOC single point with band energies (45 atoms, 36 k-points, with a search for the band edges over many further k-points): 21 s on 16 vCPUs (AMD EPYC).", "Together these used 39 vCPU-minutes.", "Of these, the runs added for a study of the band edges with spin–orbit coupling (methods run: r²SCAN, r²SCAN+SOC) used 23 vCPU-minutes.", "A calculation may also rest on runs that weren't added for it."]}}